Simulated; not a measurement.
{"formula": "InSbS", "space_group": "C2/m", "property": "point defect", "of": {"defect": "S vacancy"}, "method": {"name": "r²SCAN+rVV10 supercell at one k-point, searched from several starting structures in PBEsol, corrected for its size, and set against HSE06's band edges", "program": "VASP 6.6.1, with our DFT code for the band edges and the permittivity, and pydefect 0.10.1 for the correction", "known_error": "Seven anion vacancies' levels were 0.6 eV from measured ones on average; formation energies were 0.5 eV off for Schottky and Frenkel pairs, nearly all in halides, and a like calculation of neutral oxygen vacancies was 0.8 eV off."}, "notes": ["Charges from +2 to −2 were calculated, in a supercell of 48 atoms whose images lie 11.2 Å apart. There, at one mean-value k-point, away from Γ, VASP relaxed 15 defect structures with PBEsol, and then, with r²SCAN+rVV10, the best at each charge that the defect held. A relaxation stops, often at its first step in the second functional, once it is predicted to gain under 4 meV more in the first or 8 meV in the second, and that gain is counted. One that runs out of steps may have up to 50 meV left. The size correction (after Kumagai and Oba) uses a static permittivity of 7.8 to 12.8 by axis.", "The remaining notes are on the crystal's structure and ground state.", "Without spin–orbit coupling, a narrow gap in r²SCAN+rVV10 of a compound of Sb, Te, Hg or Tl can be too wide as well as too narrow."], "caution": "Some of these results are doubtful; see the notes after them.", "structure": {"cell": {"a": 12.235, "b": 3.984, "c": 7.87, "beta": 112.81}, "sites": [["In", "4i", 0.176, 0, 0.1063], ["Sb", "4i", 0.1584, 0, 0.448], ["S", "4i", 0.3891, 0, 0.1122]], "relaxed_in": "r²SCAN+rVV10", "starting_structure": "a calculated one from the Alexandria database"}, "values": {"host_band_gap_eV": 1.41, "stable_charges": [0, -1, -2], "transition_levels": [{"charges": "0/-1", "above_valence_band_eV": 1.13, "below_conduction_band_eV": 0.28}, {"charges": "-1/-2", "above_valence_band_eV": 1.15, "below_conduction_band_eV": 0.26}], "formation_energy_with_fermi_level_at_valence_band_top_eV": {"+2": 1.69, "0": 1.55, "-1": 2.68, "-2": 3.83}, "formation_energy_with_fermi_level_in_mid_gap_eV": 1.55, "growth_for_these_energies": {"favours_the_defect": "most", "chemical_potentials_from_elements_at_0_K_eV": {"S": -1.02}, "in_equilibrium_with": ["the phases into which the crystal would decompose, in its place", "elemental Sb", "solid In₂S₃ from the Materials Project", "solid InSb from the Materials Project"]}, "unpaired_electrons": {"0": 0, "-1": 1, "-2": 0}, "capture_of_a_carrier": {"charge_before": -1, "captures": "hole", "zero_phonon_line_eV": 1.13, "relaxation_energy_eV": 0.39, "mean_phonon_energy_meV": 14, "huang_rhys_factor": 27.5, "classical_barrier_to_nonradiative_capture_eV": 0.35, "emission_peak_if_radiative_eV": 0.74, "emission_width_at_300_K_eV": 0.34}}, "ground_state": {"method": "r²SCAN+rVV10", "program": "our DFT code", "energy_above_hull_meV_per_atom": 57, "magnetic_order": "none"}, "notes_on_the_results": {"notes": ["Aligned by the mean electrostatic potential, HSE06's valence-band top lies 0.14 eV below r²SCAN+rVV10's, and its conduction-band bottom 0.17 eV above r²SCAN+rVV10's, whose gap is 1.09 eV with the supercell's settings. These values leave out spin–orbit coupling, which narrows the ground state's gap by 0.06 eV. Unless it is said below, a deep level stays put while those edges move, so its depth changes by that edge's shift.", "No positive state was found to be stable in the gap (though the crossing (+1/0) lies only 0.12 eV inside the valence band).", "At a charge of 0, its 3 nearest In (at first 2.55 to 2.59 Å away) move about 0.25 Å inwards. At a charge of −1, with one unpaired electron and 46% of the atoms' spin on one In and one Sb, its 3 nearest In (at first 2.55 to 2.59 Å away) move by 0.2 to 0.4 Å inwards. At a charge of −2, its 3 nearest In (at first 2.55 to 2.59 Å away) move by 0.1 to 0.5 Å inwards.", "At a charge of +2 it or the atoms near it can rearrange, but the best such structure that was found misses being stable by 0.13 eV where it comes nearest: its 3 nearest In (at first 2.55 to 2.59 Å away) move by 0.4 to 0.6 Å outwards.", "These energies put the crystal 42 meV per atom above its competing phases of other formulas, so it is taken as level with them, which narrows the chemical potentials' range or fixes them.", "At a charge of −1 the defect can capture a hole from the valence-band top, which frees 1.13 eV. The atoms then move, by 9.0 amu^½ Å in mass-weighted distance, and give 0.39 eV to phonons, so the emission peaks at 0.74 eV. Of that relaxation, 0.05 eV is the correction for the cell's size, mostly for the ions' polarisation beyond it. The motion and its forces are only those within the cell. By the forces that set off that motion, the phonons' mean energy is 14 meV, and so the Huang–Rhys factor is 27. That makes the band 0.17 eV wide at half its height in the cold, and 0.34 eV at 300 K. The two states' parabolas cross 0.35 eV up, which is the classical barrier to capture without light. Any error in HSE06's gap passes into these energies. Stiff modes rule the phonons' mean energy, so the Huang–Rhys factor is a lower bound. In our tests in GaN, this method's emission peaks were 0.15 to 0.9 eV too low.", "That near the conduction-band bottom, and at so high a charge, (−1/−2) may not lie in the gap at all, given the error of the correction for the cell's size.", "These numbers aren't settled, and are only for information. With the Fermi level at the valence-band top, the formation energy came out at 1.68 eV at a charge of +1.", "The charge −1 is stable by only 0.01 eV, which is within this method's error, so it may not be stable at all.", "The remaining notes are on the crystal's structure and ground state.", "The crystal lies 57 meV per atom above another structure of this formula, one from our own calculations in space group Pnma."]}, "run_times": {"this_property": ["Our DFT code, r²SCAN single point, 2 runs (6 atoms): 3 s (60 k-points) and 10 s (240 k-points) on 4 vCPUs.", "Our DFT code, r²SCAN single point with band energies (6 atoms, 60 k-points, bands at 114 k-points): 4 s on 16 vCPUs (AMD EPYC).", "Our DFT code, r²SCAN single point with band energies, 4 runs (6 atoms): from 3 s (60 k-points, bands at 11 k-points) to 12 s (108 k-points, bands at 4 k-points) on 4 vCPUs, summing to 24 s.", "Our DFT code, HSE06 single point with band energies (6 atoms, 108 k-points, bands at 5 k-points): 82 s on 16 vCPUs (AMD EPYC).", "Our DFT code, r²SCAN DFPT Γ-point phonons, permittivity and Born charges with their ground state (6 atoms, 108 k-points, further k-points of its own for the field's response): 32 s on 16 vCPUs (AMD EPYC).", "pydefect, finite-size charge corrections, 17 runs: 2 s each on 4 vCPUs (AMD EPYC), summing to 34 s.", "Its runs, timed or not, include those on the perfect crystal, and any on an element, but not those behind its hull of competing phases."]}}